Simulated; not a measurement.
{"material": "amorphous SiO₂/largely crystalline HfO₂ with an oxide layer of 75% Ba and 25% La", "family": "dipole layers between amorphous silica and largely crystalline hafnia", "design": {"dopant": "Ba", "codopant": "La", "share": 25}, "added_cations_1e14_per_cm2": {"Ba": 5.44, "La": 1.81}, "method": "Learned potentials made this structure. NEP89 quenched the two films, and PET-MAD relaxed them, and then, with every mass set to 25 u, melted the middle of the stack at 5000 K, held it at 3200 K for 4.5 ps, cooled it to 1400 K in 9 ps and then to 100 K, and relaxed it. r²SCAN at 500 eV (PAW, Γ point, dipole correction) then relaxed it for up to 12 steps, towards 0.12 eV/Å. Atoms tagged 0 stayed where the potentials put them, and those tagged 2 moved as one body. The undoped stacks' and crystalline oxides' values were calculated beforehand in the DFT code, with the same PAW files. A threshold shift is the vacuum step of a blank, which is the same stack with a layer of HfO₂, less this stack's.", "check_against_measurements": "This method missed its check: for six elements, differences between mean shifts were 0.32 V off, where 0.25 was allowed and predicting no change gives 0.44. That supports a large change's direction, and not its size. The other quantities are unchecked. No measured shift was compared for Ba.", "limits": "There is no silicon channel, gate metal or fixed charge, and the layer was put at the interface by hand. The potentials have no explicit long-range electrostatics. PET-MAD's energies favour large dipoles more than r²SCAN's do, so it probably exaggerates differences between layers. The slab's free faces can set its gap. The melt's height is fixed by an assumed volume for each oxide, which the added thickness mostly repeats.", "note": "This is one small glass. Its step scatters from glass to glass by 0.6 to 1.2 V, depending on the layer, so only the mean of many is a prediction. A state's shares are as the DFT code divides it among the atoms, and another division would give other shares.", "zero_of_the_shifts": "The blank only adds HfO₂ to HfO₂, which should shift nothing, yet its vacuum step lies 0.26 ± 0.05 V from that of the stack with no layer, for an unknown cause. So the zero of these shifts is unsure by about that much, and those from the blank were mostly more negative than the measured ones.", "threshold_shift_of_all_cells_V": {"mean": -1.266, "standard_error": 0.076, "cells": 128, "mean_from_the_stack_with_no_layer": -1.001}, "r2SCAN": {"vacuum_step_hafnia_less_silica_eV": -0.726, "slab_gap_eV": 4.286, "highest_filled_state_shares": {"Si": 0.02, "O": 0.95, "Hf": 0.01, "La": 0.01, "Ba": 0.01}, "lowest_empty_state_shares": {"Si": 0.14, "O": 0.63, "Hf": 0.07, "La": 0.04, "Ba": 0.12}, "threshold_shift_V": -1.057, "largest_force_left_eV_per_angstrom": 0.098, "dopants": {"Ba": {"effective_coordination_number": 5.51, "oxygen_bond_angstrom": 2.706, "share_of_its_oxygens_on_Si": 0.58, "share_of_its_oxygens_on_Hf": 0.54}, "La": {"effective_coordination_number": 4.28, "oxygen_bond_angstrom": 2.348, "share_of_its_oxygens_on_Si": 0.33, "share_of_its_oxygens_on_Hf": 0.67}}, "Si_O_Si_bridges": 41, "oxygens_on_one_Si": 15, "O_O_bonds": 0}, "structure_from_the_learned_potentials": {"cell_angstrom": [10.5, 10.5, 30.0], "elements": "Si Si Si O O Si O Si O O O O O Si O Si O Si O O O Si O O Si O O O O O Si Si Si O Si Si O Si O O O O Si O Si O O O O O Si Si O O O Si Si O O O Si O O Si O O O O O O O O O O Hf O Hf Hf Hf O O Hf O O O O O O Hf Hf O Hf Hf O O Hf Hf O O Hf Hf Hf O O O Hf O Hf O Hf Hf O O O O O Hf O O Hf O O O O O O O O O O Hf O O O O O Hf O O Hf O O O Hf La O O O O O Ba Ba O Ba Ba La O Ba Ba O O", "tags": "01111111100001010101110111110010001100111110011111000000000100001001011121112222112112211221212212122121211122121112112211112121121122212122222111111111111111111", "positions_angstrom": [[6.223, 4.49, 6.606], [6.207, 4.684, 9.597], [8.104, 2.626, 10.734], [0.504, 4.886, 12.331], [4.855, 0.181, 12.859], [1.113, 5.528, 11.044], [1.0, 4.717, 9.635], [5.555, 9.935, 14.126], [2.389, 7.088, 14.901], [4.187, 0.811, 5.956], [7.568, 8.087, 6.058], [6.368, 3.982, 8.134], [7.666, 4.291, 5.859], [3.765, 6.27, 10.251], [9.73, 7.758, 7.539], [3.918, 1.231, 11.984], [4.166, 2.169, 8.15], [7.506, 2.794, 17.054], [9.373, 4.705, 7.793], [8.374, 2.635, 12.286], [2.352, 0.735, 11.939], [1.747, 9.725, 12.14], [4.89, 8.663, 6.411], [0.173, 9.738, 11.957], [2.832, 8.638, 14.944], [6.979, 6.083, 10.134], [6.806, 9.053, 10.615], [3.965, 2.714, 12.492], [3.679, 10.112, 8.25], [10.27, 10.38, 7.266], [7.272, 10.281, 9.527], [9.988, 9.17, 8.28], [6.169, 7.696, 6.867], [6.127, 0.39, 8.431], [6.284, 7.597, 10.049], [4.428, 3.394, 16.315], [9.416, 6.224, 5.509], [9.2, 7.764, 6.004], [9.366, 3.202, 9.873], [2.748, 5.719, 11.405], [2.166, 9.333, 13.636], [0.579, 7.048, 10.65], [1.683, 8.027, 9.895], [8.571, 9.499, 8.957], [10.389, 3.931, 8.806], [4.851, 7.367, 10.758], [7.788, 1.085, 10.303], [6.736, 3.532, 10.585], [2.781, 7.032, 9.187], [2.274, 9.397, 16.258], [9.216, 4.729, 6.163], [3.746, 9.859, 6.629], [6.428, 7.874, 8.49], [5.076, 3.48, 6.001], [2.205, 9.547, 6.089], [0.645, 10.102, 5.933], [0.906, 2.618, 6.264], [0.977, 9.071, 8.9], [0.717, 1.18, 5.461], [4.618, 5.029, 9.679], [3.995, 2.358, 6.53], [5.842, 6.102, 6.568], [2.51, 2.918, 6.138], [4.596, 0.791, 8.912], [4.507, 0.953, 10.479], [0.59, 2.769, 7.884], [10.373, 3.712, 5.587], [2.503, 8.793, 11.046], [10.183, 8.895, 5.238], [4.264, 4.235, 14.938], [8.372, 2.743, 15.448], [6.03, 3.026, 16.362], [9.753, 4.693, 22.94], [9.759, 10.382, 14.818], [9.706, 4.362, 15.728], [2.341, 3.74, 19.834], [1.004, 0.558, 23.233], [6.253, 8.466, 24.33], [2.749, 3.22, 24.332], [6.253, 9.94, 22.94], [4.295, 6.242, 21.044], [9.628, 2.05, 20.694], [6.252, 1.968, 22.747], [1.05, 1.02, 21.137], [2.606, 6.194, 18.989], [4.501, 1.923, 24.705], [1.002, 1.928, 24.705], [4.556, 0.765, 21.121], [6.361, 1.786, 20.46], [9.752, 3.222, 24.332], [2.754, 9.943, 22.946], [9.739, 7.441, 20.554], [6.249, 3.219, 24.332], [9.46, 6.056, 14.852], [1.003, 7.176, 24.706], [9.756, 8.471, 24.334], [7.998, 0.007, 15.563], [2.753, 1.97, 22.747], [4.472, 8.914, 14.83], [4.502, 0.556, 23.232], [4.5, 5.805, 23.225], [8.367, 10.113, 18.761], [6.256, 7.217, 22.743], [8.121, 9.15, 17.002], [7.998, 1.924, 24.703], [1.218, 9.996, 19.682], [4.089, 4.379, 17.534], [2.996, 1.997, 20.592], [8.003, 7.174, 24.699], [1.002, 5.81, 23.229], [8.012, 4.646, 19.455], [0.998, 4.37, 24.758], [6.958, 2.844, 18.727], [7.908, 3.26, 20.946], [4.755, 3.148, 20.34], [4.501, 4.365, 24.753], [0.902, 4.972, 19.031], [0.906, 6.026, 21.006], [9.758, 1.973, 22.748], [2.753, 8.469, 24.332], [5.986, 0.588, 15.197], [6.442, 0.098, 19.22], [9.634, 6.139, 19.001], [8.115, 0.73, 21.058], [8.001, 4.366, 24.754], [8.086, 6.116, 21.072], [9.755, 9.943, 22.945], [8.171, 8.647, 20.186], [10.011, 3.607, 19.546], [6.252, 4.69, 22.94], [2.529, 7.33, 20.666], [10.014, 0.808, 19.089], [4.504, 7.172, 24.699], [2.751, 7.22, 22.745], [9.763, 7.222, 22.746], [2.49, 0.971, 18.954], [8.001, 5.805, 23.228], [0.915, 8.618, 21.132], [2.749, 4.693, 22.943], [8.002, 0.555, 23.232], [4.505, 9.613, 24.757], [8.001, 9.615, 24.758], [1.005, 9.619, 24.762], [4.244, 4.849, 19.388], [2.328, 4.917, 14.037], [6.185, 5.624, 19.212], [0.726, 3.384, 14.824], [2.985, 8.91, 19.58], [8.033, 1.195, 17.259], [10.334, 8.804, 18.828], [1.132, 1.413, 16.58], [6.242, 3.067, 13.658], [3.536, 2.062, 16.359], [0.012, 1.775, 12.97], [9.128, 7.993, 12.94], [6.207, 7.646, 20.46], [7.039, 9.267, 13.947], [4.476, 10.422, 17.471], [0.121, 7.675, 16.576], [8.356, 4.229, 17.377], [0.652, 4.867, 17.071]]}, "structure_after_r2SCAN": {"cell_angstrom": [10.5, 10.5, 30.0], "elements": "Si Si Si O O Si O Si O O O O O Si O Si O Si O O O Si O O Si O O O O O Si Si Si O Si Si O Si O O O O Si O Si O O O O O Si Si O O O Si Si O O O Si O O Si O O O O O O O O O O Hf O Hf Hf Hf O O Hf O O O O O O Hf Hf O Hf Hf O O Hf Hf O O Hf Hf Hf O O O Hf O Hf O Hf Hf O O O O O Hf O O Hf O O O O O O O O O O Hf O O O O O Hf O O Hf O O O Hf La O O O O O Ba Ba O Ba Ba La O Ba Ba O O", "tags": "01111111100001010101110111110010001100111110011111000000000100001001011121112222112112211221212212122121211122121112112211112121121122212122222111111111111111111", "positions_angstrom": [[6.223, 4.49, 6.606], [6.24, 4.694, 9.599], [8.132, 2.618, 10.784], [0.579, 4.98, 12.398], [5.081, 0.253, 12.876], [1.149, 5.603, 11.076], [0.947, 4.794, 9.66], [5.625, 10.334, 14.335], [2.485, 7.597, 15.508], [4.187, 0.811, 5.956], [7.568, 8.087, 6.058], [6.368, 3.982, 8.134], [7.666, 4.291, 5.859], [3.819, 6.322, 10.282], [9.73, 7.758, 7.539], [4.176, 1.334, 12.025], [4.166, 2.169, 8.15], [7.501, 3.495, 17.211], [9.373, 4.705, 7.793], [8.39, 2.613, 12.345], [2.584, 0.95, 12.243], [1.837, 9.998, 12.255], [4.89, 8.663, 6.411], [0.277, 10.218, 12.088], [2.836, 9.13, 15.168], [7.023, 6.092, 10.112], [6.843, 9.065, 10.621], [4.422, 2.83, 12.388], [3.679, 10.112, 8.25], [10.27, 10.38, 7.266], [7.276, 10.298, 9.53], [9.988, 9.17, 8.28], [6.169, 7.696, 6.867], [6.127, 0.39, 8.431], [6.332, 7.604, 10.059], [4.393, 4.0, 16.479], [9.416, 6.224, 5.509], [9.2, 7.764, 6.004], [9.405, 3.188, 9.907], [2.79, 5.773, 11.416], [2.19, 9.289, 13.666], [0.669, 7.157, 10.748], [1.74, 8.155, 9.977], [8.571, 9.499, 8.957], [10.389, 3.931, 8.806], [4.928, 7.372, 10.842], [7.792, 1.093, 10.313], [6.798, 3.562, 10.586], [2.858, 7.178, 9.272], [2.195, 10.13, 16.263], [9.216, 4.729, 6.163], [3.746, 9.859, 6.629], [6.428, 7.874, 8.49], [5.076, 3.48, 6.001], [2.205, 9.547, 6.089], [0.645, 10.102, 5.933], [0.906, 2.618, 6.264], [0.977, 9.071, 8.9], [0.717, 1.18, 5.461], [4.654, 5.088, 9.664], [3.995, 2.358, 6.53], [5.842, 6.102, 6.568], [2.51, 2.918, 6.138], [4.596, 0.791, 8.912], [4.5, 0.897, 10.479], [0.59, 2.769, 7.884], [10.373, 3.712, 5.587], [2.477, 9.064, 11.076], [10.183, 8.895, 5.238], [4.125, 4.697, 15.028], [8.344, 3.518, 15.616], [6.004, 3.649, 16.516], [9.749, 5.477, 23.176], [9.725, 10.931, 15.016], [9.73, 5.026, 15.935], [2.352, 4.498, 20.047], [1.0, 1.342, 23.469], [6.249, 9.25, 24.566], [2.745, 4.004, 24.568], [6.249, 10.724, 23.177], [4.294, 6.968, 21.255], [9.61, 2.809, 20.936], [6.248, 2.752, 22.984], [1.045, 1.792, 21.376], [2.606, 6.94, 19.183], [4.497, 2.707, 24.941], [0.999, 2.712, 24.942], [4.552, 1.544, 21.361], [6.338, 2.536, 20.667], [9.749, 4.006, 24.569], [2.75, 10.727, 23.183], [9.743, 8.183, 20.788], [6.246, 4.003, 24.568], [9.764, 6.67, 14.923], [0.999, 7.96, 24.942], [9.752, 9.255, 24.57], [7.984, 0.546, 15.793], [2.749, 2.754, 22.983], [4.465, 9.453, 15.097], [4.499, 1.34, 23.468], [4.496, 6.589, 23.462], [8.356, 10.871, 19.012], [6.252, 8.001, 22.979], [8.122, 9.799, 17.311], [7.995, 2.708, 24.94], [1.222, 10.741, 19.956], [4.116, 5.057, 17.669], [2.991, 2.761, 20.817], [8.0, 7.958, 24.935], [0.998, 6.594, 23.466], [8.015, 5.374, 19.64], [0.995, 5.154, 24.995], [7.003, 3.542, 18.902], [7.869, 4.018, 21.146], [4.752, 3.892, 20.48], [4.497, 5.149, 24.99], [0.902, 5.71, 19.259], [0.91, 6.777, 21.227], [9.755, 2.757, 22.985], [2.75, 9.253, 24.568], [6.008, 1.142, 15.244], [6.421, 0.838, 19.425], [9.646, 6.902, 19.21], [8.095, 1.496, 21.286], [7.997, 5.15, 24.991], [8.097, 6.867, 21.285], [9.751, 10.727, 23.182], [8.192, 9.415, 20.442], [10.002, 4.378, 19.812], [6.248, 5.474, 23.176], [2.54, 8.06, 20.888], [9.993, 1.571, 19.336], [4.5, 7.956, 24.935], [2.748, 8.004, 22.982], [9.76, 8.006, 22.982], [2.489, 1.7, 19.202], [7.998, 6.589, 23.464], [0.924, 9.361, 21.386], [2.746, 5.477, 23.18], [7.999, 1.339, 23.469], [4.501, 10.397, 24.993], [7.997, 10.399, 24.994], [1.001, 10.403, 24.998], [4.244, 5.591, 19.522], [2.183, 5.626, 14.342], [6.182, 6.37, 19.391], [0.717, 3.969, 15.09], [2.99, 9.641, 19.806], [8.045, 1.882, 17.383], [10.364, 9.57, 19.06], [1.078, 2.033, 16.834], [6.325, 3.61, 13.764], [3.514, 2.671, 16.643], [0.213, 2.315, 13.071], [9.157, 8.642, 13.135], [6.226, 8.357, 20.673], [7.09, 9.611, 14.361], [4.43, 11.055, 17.683], [0.123, 8.361, 16.844], [8.342, 4.953, 17.56], [0.638, 5.54, 17.305]]}, "run_times": ["melt and quench of 2 cells with the learned potential PET-MAD, 64 runs (161 atoms): 2,527 to 5,559 s each on 4 vCPUs (AMD EPYC, Intel Xeon).", "r²SCAN relaxation, 128 runs (161 atoms): 138 to 1,475 s each on 16 vCPUs (AMD EPYC, Intel Xeon).", "HSE06 single point, 4 runs (161 atoms): 414 to 770 s each on 16 vCPUs (AMD EPYC, Intel Xeon)."]}